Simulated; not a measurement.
{"material": "amorphous Sc₀.₇Ba₀.₃O₀.₈₂N₀.₃₅ on AlGaAs₂", "family": "amorphous insulators on silicon, germanium and other cubic channels", "design": {"channel": "AlGaAs2", "host": "Sc", "guest": "Ba", "share": 0.3, "nitrogen": 0.3}, "what": "one periodic stack of amorphous Sc₀.₇Ba₀.₃O₀.₈₂N₀.₃₅ and AlGaAs₂(001), with two interfaces", "formula": "Al24Ba18Ga24Sc42As40N24O57", "method": "A stack is periodic, with two abrupt interfaces on AlGaAs₂(001), and has no native oxide, interlayer, hydrogen or fixed charge. Both of the channel's faces end in Al and Ga. The insulator has just enough extra anions to take the electrons of the faces' cut bonds. The channel is an unstrained, ordered cell of eight atoms, and not a random alloy. The insulator was melted and quenched between the faces by the learned potential PET-MAD, with every mass set to 25 u, under restraints that keep the channel whole, its back bonds free of anions, the anions apart and the film unpolarised. Then r²SCAN relaxed it for up to about eight steps at one k-point, with the channel's inner planes held, and lined up the two sides by the potentials at their atoms. The insulator's edges are medians over 6 cells of the glass alone, which PET-MAD quenched and r²SCAN relaxed. They are from PBE0 with 1/ε∞ of exact exchange, in one snapshot of PET-MAD's zero-point and 300 K vibrations. The channel's edges are HSE06's at r²SCAN's lattice, with the valence edge raised as spin–orbit coupling raises r²SCAN's. The code is our DFT code, but for the channel's lattice and spin–orbit shift and the glass's ε∞, which are VASP's.", "check_against_measurements": {"summary": "This method failed its check, against internal photoemission from one group on 12 channels and photoemission from seven groups on silicon. Between channels, a change in the insulator's conduction edge over the channel's valence edge was 0.68 eV off (root mean square), where 0.5 was allowed and predicting no change gives 0.70. A change of insulator was 0.69 eV off for electrons, against 0.64, and 0.87 for holes, against 0.92. Without silica, both were about twice as far off as predicting no change. Against internal photoemission, the conduction edges of insulators other than silica lay 0.5 eV too low on silicon, on average, and 0.5 eV too high on germanium. Barriers for holes were 0.7 eV too high on average, and Al₂O₃'s and HfO₂'s on silicon 0.9 to 2.3 eV too high. Nine of the alloy channels weren't compared, SiGe among them. The channel's gap, which the barrier for electrons subtracts, is unchecked, as are the density, the permittivity and the bonds.", "properties": {}}, "caveats": ["The potential feels no long-range field, and it sets where the ions near the interface end up, and so the interface's dipole. Melting eight pairs again in r²SCAN moved their mean barriers by up to 0.7 eV, and the standard errors leave that out.", "A stack has a gap if r²SCAN gives it over 0.3 eV at its one k-point. The others are averaged in, and the mean is unsound if they are the majority.", "By our own rule, a cell is partly crystallised if its cations' strongest Bragg peak is over half a perfect crystal's. Glassy ones have 0.15 to 0.4 of it, and some lie between.", "The hybrid's gaps of these glasses can miss those of real films by about 2 eV either way. Silica's is 9.9 eV against a measured 8.9 (Afanas'ev and Stesmans, 2000)."], "this_stack": {"electron_barrier_ev": 0.086, "hole_barrier_ev": 1.644, "r2scan_gap_at_one_k_point_ev": 1.473}, "mean_of_all_stacks": {"electron_barrier_ev": 0.566, "hole_barrier_ev": 1.17, "percent_with_a_gap": 100.0}, "partly_crystallised": false, "strongest_bragg_peak_of_the_cations": 0.167, "mean_atom_of_the_channel_faces": {"bonds_to_insulator_anions": 1.938, "bonds_to_insulator_cations": 0.375, "bonds_along_the_face": 0.0, "share_with_under_four_bonds": 0.125}, "largest_force_left_ev_angstrom": 0.318, "quench_ps": 13.8, "structure_from_learned_potential": {"lattice_angstrom": [[11.347, 0.0, 0.0], [0.0, 11.347, 0.0], [0.0, 0.0, 34.816]], "sites_fractional": [["Al", 0.023, 0.0163, 0.411], ["Ga", 0.2363, 0.2185, 0.4058], ["Al", 0.9676, 0.4971, 0.4173], ["Ga", 0.2613, 0.7753, 0.3918], ["Al", 0.4739, 0.9643, 0.408], ["Ga", 0.7637, 0.2734, 0.4087], ["Al", 0.5347, 0.5312, 0.4193], ["Ga", 0.725, 0.695, 0.4017], ["As", 0.1254, 0.3846, 0.3755], ["As", 0.3817, 0.1164, 0.3645], ["As", 0.1162, 0.8904, 0.3607], ["As", 0.3959, 0.6274, 0.3679], ["As", 0.6175, 0.3823, 0.3708], ["As", 0.8801, 0.131, 0.3707], ["As", 0.6319, 0.8685, 0.371], ["As", 0.8851, 0.6195, 0.3646], ["Al", 0.0049, 0.2564, 0.3289], ["Ga", 0.254, 0.0048, 0.323], ["Al", 0.0013, 0.7522, 0.3239], ["Ga", 0.2545, 0.5022, 0.3296], ["Al", 0.5022, 0.2525, 0.3269], ["Ga", 0.7552, 0.0052, 0.3282], ["Al", 0.5057, 0.7532, 0.3252], ["Ga", 0.7468, 0.496, 0.326], ["As", 0.1246, 0.125, 0.2852], ["As", 0.3754, 0.375, 0.2852], ["As", 0.1246, 0.625, 0.2852], ["As", 0.3754, 0.875, 0.2852], ["As", 0.6246, 0.125, 0.2852], ["As", 0.8754, 0.375, 0.2852], ["As", 0.6246, 0.625, 0.2852], ["As", 0.8754, 0.875, 0.2852], ["Al", 0.0, 0.0, 0.2444], ["Ga", 0.25, 0.25, 0.2444], ["Al", 0.0, 0.5, 0.2444], ["Ga", 0.25, 0.75, 0.2444], ["Al", 0.5, 0.0, 0.2444], ["Ga", 0.75, 0.25, 0.2444], ["Al", 0.5, 0.5, 0.2444], ["Ga", 0.75, 0.75, 0.2444], ["As", 0.1246, 0.375, 0.2037], ["As", 0.3754, 0.125, 0.2037], ["As", 0.1246, 0.875, 0.2037], ["As", 0.3754, 0.625, 0.2037], ["As", 0.6246, 0.375, 0.2037], ["As", 0.8754, 0.125, 0.2037], ["As", 0.6246, 0.875, 0.2037], ["As", 0.8754, 0.625, 0.2037], ["Al", 0.0, 0.25, 0.163], ["Ga", 0.25, 0.0, 0.163], ["Al", 0.0, 0.75, 0.163], ["Ga", 0.25, 0.5, 0.163], ["Al", 0.5, 0.25, 0.163], ["Ga", 0.75, 0.0, 0.163], ["Al", 0.5, 0.75, 0.163], ["Ga", 0.75, 0.5, 0.163], ["As", 0.1246, 0.125, 0.1222], ["As", 0.3754, 0.375, 0.1222], ["As", 0.1246, 0.625, 0.1222], ["As", 0.3754, 0.875, 0.1222], ["As", 0.6246, 0.125, 0.1222], ["As", 0.8754, 0.375, 0.1222], ["As", 0.6246, 0.625, 0.1222], ["As", 0.8754, 0.875, 0.1222], ["Al", 0.002, 0.9982, 0.0804], ["Ga", 0.2514, 0.2465, 0.0834], ["Al", 0.992, 0.5073, 0.0811], ["Ga", 0.2465, 0.7538, 0.0813], ["Al", 0.5046, 0.9982, 0.0799], ["Ga", 0.7468, 0.2512, 0.0785], ["Al", 0.5079, 0.4967, 0.0809], ["Ga", 0.746, 0.7573, 0.0801], ["As", 0.1185, 0.3717, 0.0426], ["As", 0.3794, 0.1335, 0.0414], ["As", 0.134, 0.884, 0.0383], ["As", 0.3881, 0.6365, 0.0436], ["As", 0.6276, 0.3801, 0.034], ["As", 0.875, 0.1193, 0.0391], ["As", 0.6208, 0.8729, 0.0357], ["As", 0.8792, 0.6414, 0.0375], ["Al", 0.0234, 0.2199, 0.9996], ["Ga", 0.259, 0.0219, 0.9957], ["Al", 0.9961, 0.7859, 0.9936], ["Ga", 0.2911, 0.4687, 0.0194], ["Al", 0.4643, 0.2743, 0.9956], ["Ga", 0.7786, 0.9765, 0.9935], ["Al", 0.508, 0.7282, 0.987], ["Ga", 0.7357, 0.5476, 0.9926], ["O", 0.9498, 0.9143, 0.4411], ["Sc", 0.314, 0.4357, 0.5615], ["Sc", 0.5363, 0.8244, 0.7556], ["Sc", 0.1312, 0.2037, 0.765], ["N", 0.0713, 0.1643, 0.7061], ["O", 0.4464, 0.4301, 0.7272], ["N", 0.5612, 0.7223, 0.8728], ["O", 0.6661, 0.9033, 0.7266], ["Ba", 0.2719, 0.806, 0.8247], ["Ba", 0.0496, 0.2262, 0.5029], ["O", 0.8604, 0.3903, 0.4333], ["O", 0.7728, 0.0587, 0.6192], ["N", 0.3304, 0.9549, 0.6597], ["O", 0.9595, 0.2694, 0.5791], ["Sc", 0.541, 0.0098, 0.9511], ["Ba", 0.6859, 0.0993, 0.7778], ["N", 0.4963, 0.9442, 0.7975], ["O", 0.3325, 0.6096, 0.5462], ["N", 0.9518, 0.0418, 0.8911], ["Sc", 0.4345, 0.358, 0.7846], ["N", 0.0998, 0.9079, 0.6973], ["O", 0.5278, 0.977, 0.8923], ["Sc", 0.5385, 0.5847, 0.8295], ["O", 0.2836, 0.7658, 0.8931], ["Sc", 0.4099, 0.1015, 0.6358], ["Sc", 0.3278, 0.3799, 0.4747], ["Sc", 0.0457, 0.1484, 0.9271], ["N", 0.0423, 0.0292, 0.6249], ["O", 0.3847, 0.6954, 0.9555], ["Ba", 0.3559, 0.5127, 0.9148], ["N", 0.843, 0.5321, 0.6115], ["N", 0.9591, 0.2758, 0.9554], ["Ba", 0.8566, 0.8144, 0.5999], ["N", 0.5012, 0.7097, 0.7079], ["Sc", 0.5734, 0.3426, 0.5504], ["O", 0.5656, 0.1584, 0.5265], ["Ba", 0.7329, 0.2913, 0.9462], ["N", 0.0162, 0.1207, 0.8014], ["O", 0.7054, 0.9178, 0.5487], ["O", 0.1363, 0.2067, 0.8823], ["O", 0.8148, 0.1035, 0.7051], ["Sc", 0.2293, 0.0454, 0.7038], ["O", 0.1317, 0.1208, 0.9798], ["N", 0.6663, 0.602, 0.4405], ["Sc", 0.6054, 0.3328, 0.849], ["N", 0.7928, 0.5273, 0.9412], ["Sc", 0.3777, 0.1352, 0.5475], ["Sc", 0.054, 0.5509, 0.5125], ["O", 0.0595, 0.6298, 0.5631], ["Sc", 0.9715, 0.0191, 0.6796], ["O", 0.4711, 0.031, 0.5846], ["Sc", 0.49, 0.2572, 0.7025], ["O", 0.4935, 0.1998, 0.7556], ["O", 0.5123, 0.1907, 0.9568], ["O", 0.5887, 0.6011, 0.9742], ["N", 0.5744, 0.128, 0.6648], ["Ba", 0.956, 0.911, 0.776], ["Sc", 0.5915, 0.8863, 0.8453], ["Ba", 0.7598, 0.9784, 0.4788], ["O", 0.858, 0.8443, 0.6774], ["O", 0.721, 0.0447, 0.9461], ["O", 0.3804, 0.5545, 0.805], ["N", 0.3544, 0.2237, 0.449], ["Sc", 0.7793, 0.0609, 0.8864], ["Sc", 0.6939, 0.9972, 0.6744], ["O", 0.4802, 0.4526, 0.5842], ["Sc", 0.7076, 0.234, 0.6435], ["Sc", 0.3863, 0.0895, 0.7982], ["Ba", 0.1374, 0.2617, 0.6349], ["Ba", 0.9561, 0.294, 0.8416], ["Ba", 0.4097, 0.496, 0.6547], ["O", 0.9739, 0.0235, 0.5375], ["O", 0.4283, 0.5035, 0.454], ["N", 0.0934, 0.7058, 0.6403], ["Ba", 0.9397, 0.8118, 0.8991], ["O", 0.2055, 0.4815, 0.6066], ["O", 0.6973, 0.2046, 0.4518], ["N", 0.6081, 0.4347, 0.7989], ["N", 0.9571, 0.5928, 0.4611], ["O", 0.7435, 0.2255, 0.866], ["O", 0.6073, 0.6898, 0.7839], ["Ba", 0.5477, 0.6611, 0.569], ["O", 0.3466, 0.8874, 0.4243], ["O", 0.1188, 0.7856, 0.4998], ["O", 0.7482, 0.9572, 0.8394], ["N", 0.1334, 0.1103, 0.4328], ["O", 0.0266, 0.6699, 0.7439], ["N", 0.2503, 0.0483, 0.5154], ["Ba", 0.2136, 0.5278, 0.755], ["Sc", 0.0942, 0.0444, 0.8479], ["Sc", 0.2315, 0.6823, 0.5891], ["O", 0.5688, 0.8324, 0.954], ["O", 0.276, 0.0301, 0.8392], ["O", 0.9701, 0.3551, 0.7608], ["Sc", 0.1669, 0.8933, 0.6368], ["O", 0.8863, 0.8747, 0.9736], ["O", 0.187, 0.4282, 0.5084], ["Sc", 0.0161, 0.7521, 0.6928], ["O", 0.3904, 0.6984, 0.6209], ["Sc", 0.5705, 0.5602, 0.7411], ["N", 0.3391, 0.9593, 0.9526], ["O", 0.4088, 0.3255, 0.5226], ["Sc", 0.6437, 0.5954, 0.9164], ["O", 0.6256, 0.838, 0.646], ["O", 0.3375, 0.2101, 0.6782], ["O", 0.1798, 0.6926, 0.4289], ["O", 0.9222, 0.4387, 0.5198], ["Sc", 0.2852, 0.0504, 0.459], ["O", 0.517, 0.0185, 0.4531], ["N", 0.5592, 0.4653, 0.8853], ["Sc", 0.7635, 0.4769, 0.6633], ["Sc", 0.4519, 0.8121, 0.9104], ["Sc", 0.8331, 0.399, 0.5692], ["N", 0.0766, 0.7234, 0.9533], ["Sc", 0.928, 0.0995, 0.5876], ["O", 0.6897, 0.4517, 0.5275], ["Ba", 0.3522, 0.1515, 0.8963], ["O", 0.0644, 0.8706, 0.8342], ["O", 0.258, 0.0707, 0.758], ["O", 0.3622, 0.3841, 0.9802], ["Sc", 0.0355, 0.7581, 0.4515], ["Sc", 0.4486, 0.8134, 0.6598], ["O", 0.2533, 0.3264, 0.7795], ["N", 0.7333, 0.5826, 0.7098], ["Sc", 0.6982, 0.7526, 0.693], ["O", 0.6145, 0.3739, 0.6645], ["Ba", 0.338, 0.7115, 0.4783], ["Ba", 0.8549, 0.5491, 0.7713], ["Sc", 0.1295, 0.9286, 0.5349], ["Sc", 0.6377, 0.0539, 0.5731], ["Sc", 0.9198, 0.252, 0.7167], ["Ba", 0.0069, 0.5004, 0.9607], ["O", 0.3209, 0.2215, 0.5926], ["O", 0.6977, 0.2709, 0.5859], ["O", 0.8561, 0.3266, 0.6685], ["O", 0.4615, 0.2368, 0.8315], ["Sc", 0.2379, 0.7972, 0.9479], ["Sc", 0.0289, 0.56, 0.6135], ["Sc", 0.5331, 0.1832, 0.4686], ["Sc", 0.7972, 0.4986, 0.4776], ["O", 0.2049, 0.8518, 0.58]]}, "structure_after_r2scan": {"lattice_angstrom": [[11.347, 0.0, 0.0], [0.0, 11.347, 0.0], [0.0, 0.0, 34.816]], "sites_fractional": [["Al", 0.0222, 0.0077, 0.4119], ["Ga", 0.2305, 0.2116, 0.4078], ["Al", 0.9636, 0.4899, 0.4173], ["Ga", 0.2602, 0.7704, 0.3928], ["Al", 0.4743, 0.9609, 0.4075], ["Ga", 0.7587, 0.2701, 0.409], ["Al", 0.5329, 0.5314, 0.4193], ["Ga", 0.726, 0.6938, 0.4036], ["As", 0.1238, 0.3794, 0.3765], ["As", 0.378, 0.1144, 0.3652], ["As", 0.1164, 0.8859, 0.3609], ["As", 0.3941, 0.6255, 0.3676], ["As", 0.6148, 0.3798, 0.371], ["As", 0.8777, 0.1268, 0.372], ["As", 0.6314, 0.8649, 0.3707], ["As", 0.8839, 0.6169, 0.3654], ["Al", 0.0024, 0.2531, 0.3296], ["Ga", 0.2523, 0.0027, 0.3231], ["Al", 0.9992, 0.7496, 0.3243], ["Ga", 0.2527, 0.5, 0.3297], ["Al", 0.4994, 0.2499, 0.3272], ["Ga", 0.754, 0.0031, 0.3284], ["Al", 0.5039, 0.7515, 0.3252], ["Ga", 0.7448, 0.4948, 0.3264], ["As", 0.1246, 0.125, 0.2852], ["As", 0.3754, 0.375, 0.2852], ["As", 0.1246, 0.625, 0.2852], ["As", 0.3754, 0.875, 0.2852], ["As", 0.6246, 0.125, 0.2852], ["As", 0.8754, 0.375, 0.2852], ["As", 0.6246, 0.625, 0.2852], ["As", 0.8754, 0.875, 0.2852], ["Al", 0.0, 0.0, 0.2444], ["Ga", 0.25, 0.25, 0.2444], ["Al", 0.0, 0.5, 0.2444], ["Ga", 0.25, 0.75, 0.2444], ["Al", 0.5, 0.0, 0.2444], ["Ga", 0.75, 0.25, 0.2444], ["Al", 0.5, 0.5, 0.2444], ["Ga", 0.75, 0.75, 0.2444], ["As", 0.1246, 0.375, 0.2037], ["As", 0.3754, 0.125, 0.2037], ["As", 0.1246, 0.875, 0.2037], ["As", 0.3754, 0.625, 0.2037], ["As", 0.6246, 0.375, 0.2037], ["As", 0.8754, 0.125, 0.2037], ["As", 0.6246, 0.875, 0.2037], ["As", 0.8754, 0.625, 0.2037], ["Al", 0.0, 0.25, 0.163], ["Ga", 0.25, 0.0, 0.163], ["Al", 0.0, 0.75, 0.163], ["Ga", 0.25, 0.5, 0.163], ["Al", 0.5, 0.25, 0.163], ["Ga", 0.75, 0.0, 0.163], ["Al", 0.5, 0.75, 0.163], ["Ga", 0.75, 0.5, 0.163], ["As", 0.1246, 0.125, 0.1222], ["As", 0.3754, 0.375, 0.1222], ["As", 0.1246, 0.625, 0.1222], ["As", 0.3754, 0.875, 0.1222], ["As", 0.6246, 0.125, 0.1222], ["As", 0.8754, 0.375, 0.1222], ["As", 0.6246, 0.625, 0.1222], ["As", 0.8754, 0.875, 0.1222], ["Al", 0.0012, 0.9981, 0.0802], ["Ga", 0.2518, 0.2456, 0.0832], ["Al", 0.9929, 0.5055, 0.081], ["Ga", 0.2463, 0.7535, 0.0818], ["Al", 0.5035, 0.9985, 0.0798], ["Ga", 0.7468, 0.2505, 0.0788], ["Al", 0.5079, 0.4958, 0.0808], ["Ga", 0.7463, 0.756, 0.0802], ["As", 0.1162, 0.3678, 0.0426], ["As", 0.3749, 0.1291, 0.0409], ["As", 0.1316, 0.8795, 0.0388], ["As", 0.3855, 0.635, 0.0442], ["As", 0.6248, 0.3763, 0.0341], ["As", 0.8717, 0.118, 0.0394], ["As", 0.6171, 0.8687, 0.0365], ["As", 0.8766, 0.636, 0.0376], ["Al", 0.0209, 0.2171, 0.9998], ["Ga", 0.2526, 0.0149, 0.9955], ["Al", 0.9908, 0.7811, 0.9949], ["Ga", 0.2863, 0.4694, 0.0186], ["Al", 0.4591, 0.2709, 0.9955], ["Ga", 0.7705, 0.9731, 0.9949], ["Al", 0.4999, 0.7199, 0.9877], ["Ga", 0.7322, 0.541, 0.9929], ["O", 0.9479, 0.906, 0.4417], ["Sc", 0.2946, 0.4119, 0.5604], ["Sc", 0.5208, 0.8102, 0.7573], ["Sc", 0.1166, 0.1867, 0.7672], ["N", 0.0612, 0.1418, 0.7055], ["O", 0.4252, 0.4205, 0.7313], ["N", 0.5561, 0.7102, 0.8748], ["O", 0.6595, 0.8796, 0.7306], ["Ba", 0.2528, 0.7964, 0.8241], ["Ba", 0.0687, 0.2179, 0.5113], ["O", 0.8576, 0.3838, 0.433], ["O", 0.758, 0.0551, 0.6282], ["N", 0.3121, 0.9372, 0.6642], ["O", 0.9342, 0.2392, 0.5785], ["Sc", 0.5319, 0.0043, 0.9509], ["Ba", 0.6609, 0.0885, 0.7765], ["N", 0.4804, 0.9335, 0.7986], ["O", 0.3234, 0.5977, 0.5478], ["N", 0.9342, 0.0326, 0.8925], ["Sc", 0.4173, 0.3459, 0.7889], ["N", 0.0761, 0.8865, 0.6997], ["O", 0.5252, 0.9662, 0.8923], ["Sc", 0.5249, 0.5698, 0.8321], ["O", 0.2791, 0.7522, 0.8923], ["Sc", 0.4114, 0.0779, 0.6457], ["Sc", 0.3223, 0.3827, 0.4732], ["Sc", 0.0338, 0.1358, 0.9285], ["N", 0.0156, 0.9924, 0.6234], ["O", 0.3768, 0.6877, 0.9562], ["Ba", 0.3462, 0.5064, 0.913], ["N", 0.8339, 0.5082, 0.6145], ["N", 0.9544, 0.2702, 0.9556], ["Ba", 0.8609, 0.7823, 0.6022], ["N", 0.487, 0.6941, 0.7105], ["Sc", 0.562, 0.3325, 0.551], ["O", 0.5553, 0.1524, 0.5273], ["Ba", 0.7278, 0.2828, 0.9467], ["N", 0.9985, 0.1059, 0.8028], ["O", 0.7523, 0.9734, 0.5547], ["O", 0.1205, 0.1926, 0.8828], ["O", 0.809, 0.0774, 0.7113], ["Sc", 0.2018, 0.0124, 0.7082], ["O", 0.1265, 0.1154, 0.9805], ["N", 0.6662, 0.5964, 0.4413], ["Sc", 0.5954, 0.3201, 0.8505], ["N", 0.7897, 0.5216, 0.9412], ["Sc", 0.3658, 0.1288, 0.5457], ["Sc", 0.0478, 0.5493, 0.5137], ["O", 0.0435, 0.6194, 0.5663], ["Sc", 0.9496, 0.9963, 0.679], ["O", 0.4596, 0.0584, 0.5905], ["Sc", 0.4773, 0.2549, 0.7053], ["O", 0.4693, 0.1901, 0.7581], ["O", 0.5043, 0.1849, 0.9569], ["O", 0.5865, 0.5975, 0.9752], ["N", 0.566, 0.1129, 0.6757], ["Ba", 0.9215, 0.8989, 0.7805], ["Sc", 0.5808, 0.8721, 0.8448], ["Ba", 0.7782, 0.0026, 0.4809], ["O", 0.84, 0.8239, 0.6776], ["O", 0.7112, 0.0368, 0.9472], ["O", 0.363, 0.5274, 0.8116], ["N", 0.3457, 0.2198, 0.4512], ["Sc", 0.7616, 0.0479, 0.8866], ["Sc", 0.6832, 0.9781, 0.678], ["O", 0.4604, 0.4266, 0.5869], ["Sc", 0.6966, 0.218, 0.649], ["Sc", 0.3683, 0.0793, 0.7998], ["Ba", 0.1187, 0.2312, 0.6315], ["Ba", 0.9436, 0.279, 0.8446], ["Ba", 0.3816, 0.471, 0.6564], ["O", 0.9879, 0.0148, 0.5344], ["O", 0.4248, 0.506, 0.4534], ["N", 0.0731, 0.6889, 0.6432], ["Ba", 0.9194, 0.8023, 0.9026], ["O", 0.189, 0.4665, 0.6078], ["O", 0.69, 0.2118, 0.4536], ["N", 0.5957, 0.4224, 0.8001], ["N", 0.9512, 0.583, 0.4616], ["O", 0.7316, 0.2137, 0.8675], ["O", 0.5837, 0.6755, 0.7866], ["Ba", 0.5311, 0.6282, 0.5721], ["O", 0.3487, 0.8813, 0.4242], ["O", 0.1059, 0.7593, 0.5027], ["O", 0.7368, 0.9433, 0.8385], ["N", 0.1317, 0.0998, 0.4345], ["O", 0.0085, 0.6479, 0.7468], ["N", 0.2646, 0.0141, 0.5144], ["Ba", 0.1922, 0.5, 0.7591], ["Sc", 0.0773, 0.0298, 0.8495], ["Sc", 0.2216, 0.6617, 0.5898], ["O", 0.5561, 0.8286, 0.956], ["O", 0.2597, 0.0178, 0.8416], ["O", 0.9771, 0.3371, 0.7607], ["Sc", 0.1483, 0.8704, 0.6378], ["O", 0.8808, 0.8719, 0.9768], ["O", 0.1832, 0.4296, 0.5081], ["Sc", 0.9948, 0.7305, 0.6959], ["O", 0.374, 0.6761, 0.624], ["Sc", 0.555, 0.5451, 0.7434], ["N", 0.3287, 0.9524, 0.9515], ["O", 0.4103, 0.327, 0.5192], ["Sc", 0.636, 0.5847, 0.9173], ["O", 0.6017, 0.8278, 0.6496], ["O", 0.3394, 0.2217, 0.6701], ["O", 0.179, 0.6916, 0.4308], ["O", 0.9167, 0.4317, 0.5221], ["Sc", 0.2887, 0.0379, 0.4578], ["O", 0.512, 0.0205, 0.4523], ["N", 0.5518, 0.4542, 0.8865], ["Sc", 0.7503, 0.4595, 0.6665], ["Sc", 0.4445, 0.8041, 0.9109], ["Sc", 0.8229, 0.3822, 0.5697], ["N", 0.0678, 0.7204, 0.9538], ["Sc", 0.9025, 0.0652, 0.5832], ["O", 0.6822, 0.4426, 0.5313], ["Ba", 0.3377, 0.1437, 0.8972], ["O", 0.0448, 0.8555, 0.8372], ["O", 0.2391, 0.0498, 0.7611], ["O", 0.3591, 0.3827, 0.9807], ["Sc", 0.0298, 0.748, 0.4518], ["Sc", 0.4298, 0.7908, 0.6629], ["O", 0.2398, 0.301, 0.7853], ["N", 0.7194, 0.5674, 0.7126], ["Sc", 0.6808, 0.7356, 0.6947], ["O", 0.5991, 0.3608, 0.6688], ["Ba", 0.3334, 0.7092, 0.4813], ["Ba", 0.8425, 0.5236, 0.7723], ["Sc", 0.1301, 0.909, 0.535], ["Sc", 0.6315, 0.0761, 0.5767], ["Sc", 0.9118, 0.2271, 0.7198], ["Ba", 0.0036, 0.4955, 0.9597], ["O", 0.2529, 0.2358, 0.5715], ["O", 0.6779, 0.2528, 0.5894], ["O", 0.8378, 0.3078, 0.6747], ["O", 0.4516, 0.2245, 0.8342], ["Sc", 0.2295, 0.7895, 0.9465], ["Sc", 0.0195, 0.5402, 0.6155], ["Sc", 0.5242, 0.184, 0.4692], ["Sc", 0.7958, 0.4867, 0.478], ["O", 0.1948, 0.8323, 0.5824]]}, "definitions": "The barrier for holes is the channel's valence edge less the insulator's, and that for electrons is the insulator's conduction edge less the channel's. By our own rule, the glass's valence edge passes over one filled level for every 20 anions, which in oxides usually puts it 0.2 to 0.7 eV under the highest, and with nitrogen can put it further. Its conduction edge passes over up to as many empty levels that are spread over fewer than ten atoms.", "run_times": ["r²SCAN and HSE06 on the channel's crystal in our DFT code (8 atoms): 41 s on 16 vCPUs (AMD EPYC).", "melt, quench and vibrations of the glass with PET-MAD, 6 runs (102 atoms): 1,919 to 2,031 s each on 4 vCPUs (AMD EPYC).", "r²SCAN relaxation of the glass in our DFT code, 6 runs (102 atoms): 151 to 1,035 s each on 16 vCPUs (AMD EPYC, Intel Xeon).", "levels of the glass in our DFT code, once with HSE06 and twice with dielectric-dependent PBE0, 6 runs (102 atoms): 295 to 600 s each on 16 vCPUs (AMD EPYC, Intel Xeon).", "melt and quench of the insulator on the channel with PET-MAD, 10 runs (229 atoms): 680 to 1,162 s each on 16 vCPUs (AMD EPYC, Intel Xeon).", "r²SCAN relaxation of the stack in our DFT code, 10 runs (229 atoms): 217 to 605 s each on 16 vCPUs (AMD EPYC, Intel Xeon)."]}